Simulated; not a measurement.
{"formula": "LaV3O9", "space_group": "P2_1/m", "property": "point defect", "of": {"defect": "Cl on O's site", "site": ["O", "2e", 0.0654, 0.25, 0.3532]}, "method": {"name": "HSE06 supercell at one k-point, with the atoms held where r²SCAN left them after a search in PBEsol, and corrected for its size", "program": "VASP 6.6.1, with our DFT code for the band gap and the permittivities, and pydefect 0.10.1 for the correction", "known_error": "Twenty donors' levels were 0.13 eV from measured ones on average, but the eight deeper than 0.1 eV were 0.3 off and the worst 1.2."}, "notes": ["Charges from +1 to −1 were calculated, in a supercell of 78 atoms whose images lie 9.5 Å apart. There, at one mean-value k-point, away from Γ, VASP relaxed ten defect structures with PBEsol, and then, with r²SCAN, the best at each charge that the defect held. A relaxation stops, often at its first step in the second functional, once it is predicted to gain under 4 meV more in the first or 8 meV in the second, and that gain is counted. One that runs out of steps may have up to 50 meV left. The size correction (after Kumagai and Oba) uses a static permittivity of 10 to 20 by axis. Of three sites it is on the one that is lowest at a charge of +1, by 0.03 and 1.00 eV in PBEsol. Its other charges were started only there, and on another site its levels may differ. Of the six sites that O has, only three were calculated.", "Each charge's spin was chosen in PBEsol, at a k-point that splits degenerate levels, so a higher one may be the true one. Only the nearest neighbours are listed, so longer bonds may be left out.", "In such a compound of V, HSE06's gap may be too wide as well as too narrow, and the levels' depths err with it.", "The remaining notes are on the crystal's structure and ground state.", "In our tests on thirteen oxides of pentavalent V, the gap in r²SCAN was from 13% narrower than the measured one to 30% wider, and more often wider."], "caution": "Some of these results are doubtful; see the notes after them.", "structure": {"cell": {"a": 4.974, "b": 9.489, "c": 7.44, "beta": 100.25}, "sites": [["La", "2e", 0.0784, 0.25, 0.0009], ["V", "2e", 0.7358, 0.25, 0.3487], ["V", "4f", 0.4441, 0.5725, 0.3011], ["O", "2e", 0.0654, 0.25, 0.3532], ["O", "2e", 0.6141, 0.25, 0.125], ["O", "2e", 0.7165, 0.25, 0.723], ["O", "4f", 0.2227, 0.0089, 0.1442], ["O", "4f", 0.2817, 0.1096, 0.7815], ["O", "4f", 0.3883, 0.5926, 0.5598]], "relaxed_in": "r²SCAN", "starting_structure": "a calculated one from the Materials Project"}, "values": {"host_band_gap_eV": 4.2, "stable_charges": null, "transition_levels": [{"charges": "+1/0", "above_valence_band_eV": 2.4, "below_conduction_band_eV": 1.8}, {"charges": "0/-1", "above_valence_band_eV": null, "below_conduction_band_eV": null}]}, "ground_state": {"method": "r²SCAN", "program": "our DFT code", "energy_above_hull_meV_per_atom": 14, "magnetic_order": "none"}, "notes_on_the_results": {"notes": ["VASP then ran HSE06 on three of the defect's structures and on the perfect cell, with the atoms held. Those are the states that were stable in r²SCAN or might become so, and the hybrid hasn't tested any other charge. The valence-band top is the perfect cell's highest level, moved by r²SCAN's step from its k-point to the true top, and the gap of 4.2 eV is HSE06's by our DFT code.", "The study in r²SCAN has these doubts. At a charge of −1, but for the move of the conduction-band bottom to HSE06's, electrons are bound hardly more deeply than in the perfect crystal, if at all, and may lie on the host. So that charge isn't counted. Whether a charge more negative than 0 is stable isn't known, since that turns on an energy that this method can't give. The hybrid ran only on its structures, so a level beside a charge of −1 isn't settled here either.", "As the Fermi level rises through the gap, the defect's charge seems to go from +1 to 0, then −1. (+1/0) lies 2.40 eV above the valence-band top and 1.80 eV below the conduction-band bottom. (0/−1) isn't settled, and came out 3.51 eV above the valence-band top and 0.69 eV below the conduction-band bottom.", "Counting from the valence-band top, the study from r²SCAN's energies, in the same gap, has (+1/0) at 2.74 eV; (0/−1) at 3.54 eV. Not all of that study's levels are settled.", "At a charge of +1, it has 1 V at 2.12 Å, where O had 1 V at 1.63 Å, and lies 0.5 Å off the site. At a charge of 0, with one unpaired electron and 88% of the atoms' spin on one V, it has 1 V at 2.21 Å and 1 La at 3.04 Å, where O had 1 V at 1.63 Å and 1 La at 2.63 Å, and lies 0.5 Å off the site. At a charge of −1, with two unpaired electrons and 91% of the atoms' spin on one V, it has 1 V at 2.24 Å and 1 La at 3.01 Å, where O had 1 V at 1.63 Å and 1 La at 2.63 Å, and lies 0.5 Å off the site.", "At a charge of −1, HSE06 leaves a force of 1.1 eV/Å, net of any in the perfect cell, on an atom, so that state might gain up to some tenths of an eV by relaxing."]}, "run_times": {"this_property": ["Our DFT code, r²SCAN single point (26 atoms, 24 k-points): 10 s on 4 vCPUs (AMD EPYC).", "Our DFT code, HSE06 single point with band energies (26 atoms, 24 k-points, bands at 3 k-points): 2.2 min on 16 vCPUs (AMD EPYC).", "Our DFT code, r²SCAN single point with band energies (26 atoms, 63 k-points, bands at 4 k-points): 9 s on 16 vCPUs (AMD EPYC).", "Our DFT code, r²SCAN DFPT Γ-point phonons, permittivity and Born charges with their ground state (26 atoms, 48 k-points, further k-points of its own for the field's response): 98 s on 16 vCPUs (AMD EPYC).", "pydefect, finite-size charge corrections, 12 runs: 2 to 3 s each on 4 vCPUs (AMD EPYC), summing to 30 s.", "Its runs, timed or not, include those on the perfect crystal, and the semilocal search for the defect's structures."]}}